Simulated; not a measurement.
{"material": "amorphous SiO₂/largely crystalline HfO₂ with an oxide layer of Nb, at 10.9×10¹⁴ cations/cm²", "family": "thinner and thicker dipole layers between amorphous silica and largely crystalline hafnia", "design": {"dopant": "Nb", "codopant": null, "share": 50, "cations": 12}, "added_cations_1e14_per_cm2": {"Nb": 10.88}, "method": "Learned potentials made this structure. NEP89 quenched the two films, and PET-MAD relaxed them, and then, with every mass set to 25 u, melted the middle of the stack at 5000 K, held it at 3200 K for 4.5 ps, cooled it to 1400 K in 9 ps and then to 100 K, and relaxed it. r²SCAN at 500 eV (PAW, Γ point, dipole correction) then relaxed it for up to 12 steps, towards 0.12 eV/Å. Atoms tagged 0 stayed where the potentials put them, and those tagged 2 moved as one body. The undoped stacks' and crystalline oxides' values were calculated beforehand in the DFT code, with the same PAW files. A threshold shift is the vacuum step of a blank, which is the same stack with a layer of HfO₂, less this stack's. The blank's layer has as many cations as this one. What HSE06 adds to the blank is taken from a blank with eight. No cell was tested for whether bonds still join the silica to the hafnia.", "check_against_measurements": "At this dose the method failed its check. With La, Al and Y, mean shifts from the blank were 0.37 V off, where predicting no shift gives 0.29, though the three came out in the measured order. From the stack with no layer, which wasn't the check's zero, they were 0.20 V off. The measured values were interpolated or scaled from other doses, and the other elements and quantities are unchecked at this one. No measured shift was compared for Nb.", "limits": "There is no silicon channel, gate metal or fixed charge, and the layer was put at the interface by hand. The potentials have no explicit long-range electrostatics. PET-MAD's energies favour large dipoles more than r²SCAN's do, so it probably exaggerates differences between layers. The slab's free faces can set its gap. The melt's height is fixed by an assumed volume for each oxide, which the added thickness mostly repeats.", "note": "This is one small glass. Its step scatters from glass to glass by 0.6 to 1.2 V, depending on the layer, so only the mean of many is a prediction. A state's shares are as the DFT code divides it among the atoms, and another division would give other shares.", "zero_of_the_shifts": "The blank only adds HfO₂ to HfO₂, which should shift nothing, yet its vacuum step lies 0.41 ± 0.05 V from that of the stack with no layer, for an unknown cause. So the zero of these shifts is unsure by about that much, and those from the blank were mostly more negative than the measured ones.", "threshold_shift_of_all_cells_V": {"mean": -0.447, "standard_error": 0.063, "cells": 127, "mean_from_the_stack_with_no_layer": -0.03}, "r2SCAN": {"vacuum_step_hafnia_less_silica_eV": -1.232, "slab_gap_eV": 3.141, "highest_filled_state_shares": {"Si": 0.0, "O": 0.94, "Hf": 0.02, "Nb": 0.04}, "lowest_empty_state_shares": {"Si": 0.01, "O": 0.32, "Hf": 0.02, "Nb": 0.65}, "threshold_shift_V": -0.59, "largest_force_left_eV_per_angstrom": 0.11, "dopants": {"Nb": {"effective_coordination_number": 4.88, "oxygen_bond_angstrom": 1.937, "share_of_its_oxygens_on_Si": 0.21, "share_of_its_oxygens_on_Hf": 0.5}}, "Si_O_Si_bridges": 43, "oxygens_on_one_Si": 10, "O_O_bonds": 0}, "structure_from_the_learned_potentials": {"cell_angstrom": [10.5, 10.5, 31.0], "elements": "Si Si Si O O O O O Si O O O O O O O O O Si O Si O O O Si O O O O O Si O Si O O Si Si O Si Si Si O O O Si O O O Si O O Si O Si Si O O O O O O O O Si O O O Si Si O Si Si Hf O O Hf Hf O Hf O O O O O O Hf O Hf O Hf Hf O O Hf Hf O O O O Hf O O Hf O O O O Hf Hf Hf O Hf O O O O O Hf O O O O O Hf O Hf Hf O Hf O O O Hf O Hf O O O O O Hf O O O Nb O O Nb Nb O O O O O Nb O Nb O O O O Nb O O O O O O Nb Nb Nb O O O O O Nb O Nb O Nb O O O O O", "tags": "101000110010010110110100101010110101100011110110011011010001100101011000122122212221121222221212122211121121112211112121112121221111222221211121111111111111111111111111111111111111111111", "positions_angstrom": [[5.51, 9.457, 10.474], [5.356, 6.507, 5.745], [5.589, 1.497, 9.05], [4.18, 5.397, 5.584], [1.628, 4.806, 5.513], [1.114, 8.47, 7.679], [4.653, 2.041, 10.278], [3.448, 3.976, 12.393], [8.049, 5.33, 5.957], [6.78, 2.412, 8.41], [3.416, 6.602, 12.309], [6.089, 2.103, 5.893], [2.906, 4.525, 7.809], [3.274, 1.389, 12.417], [0.042, 10.028, 5.881], [9.847, 9.669, 12.537], [0.723, 9.102, 16.507], [6.75, 5.894, 5.152], [2.92, 5.591, 9.039], [7.978, 3.258, 11.478], [1.043, 8.726, 6.087], [5.493, 8.071, 9.636], [2.514, 9.02, 5.528], [9.442, 9.755, 8.213], [0.753, 1.842, 9.302], [4.476, 9.098, 7.431], [0.912, 7.419, 12.39], [7.927, 3.803, 6.466], [3.997, 10.031, 10.675], [8.487, 1.21, 6.662], [0.399, 4.572, 10.074], [2.058, 1.167, 9.995], [0.017, 8.71, 8.837], [0.065, 3.944, 11.539], [3.513, 2.834, 5.872], [3.45, 1.061, 10.839], [9.638, 0.416, 13.56], [0.571, 7.324, 5.427], [4.574, 1.642, 6.245], [4.758, 7.742, 8.265], [3.08, 4.097, 13.981], [9.635, 1.864, 12.843], [6.188, 9.021, 11.853], [6.267, 0.114, 9.596], [0.358, 5.767, 5.866], [1.059, 3.405, 9.193], [0.658, 9.108, 10.289], [5.62, 6.753, 7.328], [9.351, 6.058, 8.392], [1.524, 5.73, 9.914], [9.385, 4.938, 9.548], [4.083, 9.208, 5.851], [4.063, 5.189, 10.122], [2.102, 6.747, 13.295], [9.804, 0.37, 7.085], [9.601, 7.43, 9.165], [4.896, 7.964, 5.126], [0.142, 5.61, 7.487], [4.504, 1.344, 7.849], [1.902, 5.27, 13.981], [7.741, 7.944, 14.083], [0.369, 1.413, 7.789], [4.37, 0.25, 5.427], [4.187, 5.268, 11.73], [9.456, 5.36, 5.13], [4.944, 7.218, 14.533], [3.315, 7.041, 8.432], [0.692, 8.975, 11.921], [9.503, 2.692, 11.492], [8.207, 6.273, 7.278], [3.06, 4.377, 6.185], [7.349, 2.369, 6.874], [2.775, 7.995, 20.079], [9.786, 5.27, 25.818], [6.289, 8.076, 25.873], [7.932, 10.216, 21.762], [1.039, 9.228, 25.442], [9.788, 0.019, 25.819], [8.036, 3.977, 25.447], [6.51, 2.35, 18.56], [1.038, 7.758, 24.052], [1.036, 5.233, 23.86], [2.786, 5.27, 25.813], [2.899, 3.957, 21.71], [9.747, 0.626, 22.109], [2.788, 1.394, 24.343], [4.615, 9.007, 20.066], [8.039, 9.226, 25.446], [6.284, 2.827, 25.874], [6.286, 1.39, 24.349], [1.037, 3.978, 25.441], [8.035, 2.506, 24.06], [6.321, 1.098, 22.257], [2.788, 6.644, 24.343], [6.224, 2.387, 20.612], [4.546, 10.483, 23.861], [0.378, 3.79, 16.177], [2.788, 8.08, 25.869], [4.543, 5.234, 23.862], [4.538, 3.977, 25.444], [5.329, 2.188, 16.162], [0.566, 8.94, 20.33], [2.759, 2.489, 20.288], [8.038, 7.757, 24.057], [6.276, 6.458, 22.182], [4.475, 1.269, 20.448], [8.036, 5.23, 23.863], [1.114, 10.468, 21.705], [7.822, 5.034, 21.66], [9.835, 3.411, 19.61], [4.54, 7.758, 24.055], [9.785, 1.391, 24.346], [7.073, 5.834, 19.935], [4.632, 3.716, 19.868], [9.827, 1.696, 18.608], [4.414, 6.604, 20.175], [8.037, 10.481, 23.864], [8.916, 4.019, 16.167], [6.287, 5.268, 25.82], [6.187, 9.073, 21.918], [2.822, 6.389, 22.256], [6.8, 10.451, 16.825], [1.036, 10.483, 23.859], [8.037, 0.857, 18.116], [9.79, 8.079, 25.869], [4.499, 10.275, 21.73], [4.541, 9.228, 25.444], [1.035, 2.506, 24.052], [1.147, 5.155, 21.744], [1.338, 6.497, 20.147], [0.515, 0.609, 14.439], [9.977, 6.647, 22.287], [6.289, 6.641, 24.347], [4.538, 2.508, 24.054], [9.787, 6.642, 24.345], [6.288, 0.018, 25.822], [2.789, 0.02, 25.812], [3.117, 10.221, 15.303], [2.785, 2.83, 25.867], [2.224, 7.739, 14.589], [4.493, 5.151, 21.633], [2.688, 1.212, 22.18], [9.788, 2.829, 25.871], [8.19, 3.176, 20.82], [7.54, 6.275, 17.9], [5.759, 5.187, 12.162], [2.339, 9.08, 18.343], [6.893, 3.814, 12.942], [6.103, 7.706, 20.448], [6.123, 3.91, 21.986], [1.369, 3.587, 18.764], [8.097, 2.162, 16.347], [9.917, 1.718, 10.251], [3.397, 2.157, 18.207], [4.76, 6.072, 16.098], [5.689, 10.133, 14.434], [1.896, 3.105, 17.045], [8.015, 4.318, 14.275], [8.294, 0.317, 14.396], [8.476, 5.98, 16.335], [3.383, 4.305, 16.901], [6.697, 0.982, 15.305], [2.731, 9.147, 21.74], [9.666, 5.248, 20.543], [8.643, 4.332, 18.152], [8.416, 8.378, 20.982], [6.234, 2.296, 13.631], [5.888, 4.846, 17.337], [2.425, 8.659, 16.235], [9.913, 7.336, 20.347], [2.313, 0.724, 13.932], [9.232, 7.047, 18.679], [6.846, 8.006, 18.821], [2.544, 2.678, 14.641], [0.69, 3.239, 21.132], [1.89, 9.832, 12.633], [6.159, 8.438, 13.698], [6.21, 7.092, 16.69], [0.679, 10.416, 18.233], [9.431, 9.846, 18.155], [4.973, 3.131, 17.713], [1.332, 1.192, 17.027], [3.39, 7.067, 16.923], [4.445, 4.682, 14.67], [1.501, 0.81, 19.866], [7.464, 0.594, 20.044]]}, "structure_after_r2SCAN": {"cell_angstrom": [10.5, 10.5, 31.0], "elements": "Si Si Si O O O O O Si O O O O O O O O O Si O Si O O O Si O O O O O Si O Si O O Si Si O Si Si Si O O O Si O O O Si O O Si O Si Si O O O O O O O O Si O O O Si Si O Si Si Hf O O Hf Hf O Hf O O O O O O Hf O Hf O Hf Hf O O Hf Hf O O O O Hf O O Hf O O O O Hf Hf Hf O Hf O O O O O Hf O O O O O Hf O Hf Hf O Hf O O O Hf O Hf O O O O O Hf O O O Nb O O Nb Nb O O O O O Nb O Nb O O O O Nb O O O O O O Nb Nb Nb O O O O O Nb O Nb O Nb O O O O O", "tags": "101000110010010110110100101010110101100011110110011011010001100101011000122122212221121222221212122211121121112211112121112121221111222221211121111111111111111111111111111111111111111111", "positions_angstrom": [[5.509, 9.459, 10.462], [5.356, 6.507, 5.745], [5.589, 1.497, 9.048], [4.18, 5.397, 5.584], [1.628, 4.806, 5.513], [1.114, 8.47, 7.679], [4.652, 2.037, 10.278], [3.408, 3.957, 12.337], [8.049, 5.33, 5.957], [6.78, 2.412, 8.41], [3.372, 6.59, 12.274], [6.089, 2.103, 5.893], [2.906, 4.525, 7.809], [3.255, 1.362, 12.413], [0.042, 10.028, 5.881], [9.809, 9.641, 12.496], [0.666, 9.114, 16.434], [6.75, 5.894, 5.152], [2.915, 5.591, 9.032], [7.952, 3.246, 11.438], [1.043, 8.726, 6.087], [5.492, 8.071, 9.63], [2.514, 9.02, 5.528], [9.442, 9.755, 8.213], [0.752, 1.843, 9.298], [4.476, 9.098, 7.431], [0.865, 7.391, 12.343], [7.927, 3.803, 6.466], [3.994, 10.029, 10.652], [8.487, 1.21, 6.662], [0.395, 4.567, 10.071], [2.056, 1.173, 9.992], [0.017, 8.71, 8.837], [0.05, 3.928, 11.53], [3.513, 2.834, 5.872], [3.445, 1.054, 10.832], [9.591, 0.385, 13.518], [0.571, 7.324, 5.427], [4.574, 1.642, 6.245], [4.758, 7.742, 8.265], [3.025, 4.071, 13.922], [9.597, 1.835, 12.806], [6.19, 9.021, 11.836], [6.269, 0.116, 9.59], [0.358, 5.767, 5.866], [1.05, 3.405, 9.185], [0.664, 9.113, 10.275], [5.62, 6.753, 7.328], [9.351, 6.058, 8.392], [1.524, 5.721, 9.913], [9.383, 4.937, 9.542], [4.083, 9.208, 5.851], [4.067, 5.182, 10.097], [2.05, 6.726, 13.255], [9.804, 0.37, 7.085], [9.606, 7.428, 9.163], [4.896, 7.964, 5.126], [0.142, 5.61, 7.487], [4.504, 1.344, 7.849], [1.851, 5.239, 13.913], [7.645, 7.902, 14.094], [0.369, 1.413, 7.789], [4.37, 0.25, 5.427], [4.158, 5.261, 11.704], [9.456, 5.36, 5.13], [4.848, 7.191, 14.502], [3.315, 7.041, 8.432], [0.664, 8.955, 11.901], [9.479, 2.683, 11.471], [8.207, 6.273, 7.278], [3.06, 4.377, 6.185], [7.349, 2.369, 6.874], [2.719, 8.006, 20.036], [9.7, 5.301, 25.717], [6.203, 8.108, 25.772], [7.866, 10.243, 21.677], [0.954, 9.259, 25.341], [9.702, 0.05, 25.718], [7.951, 4.008, 25.346], [6.458, 2.367, 18.478], [0.952, 7.789, 23.951], [0.95, 5.264, 23.759], [2.701, 5.301, 25.712], [2.822, 4.015, 21.574], [9.668, 0.672, 22.015], [2.702, 1.425, 24.242], [4.545, 9.042, 19.988], [7.954, 9.258, 25.346], [6.199, 2.858, 25.773], [6.201, 1.422, 24.248], [0.951, 4.009, 25.34], [7.949, 2.537, 23.959], [6.249, 1.132, 22.159], [2.703, 6.675, 24.242], [6.166, 2.424, 20.528], [4.46, 10.514, 23.76], [0.297, 3.811, 16.122], [2.703, 8.111, 25.768], [4.457, 5.265, 23.761], [4.452, 4.008, 25.343], [5.259, 2.148, 16.098], [0.475, 8.975, 20.268], [2.693, 2.512, 20.192], [7.952, 7.788, 23.956], [6.199, 6.498, 22.08], [4.415, 1.304, 20.352], [7.951, 5.261, 23.762], [1.032, 10.508, 21.608], [7.764, 5.079, 21.566], [9.763, 3.428, 19.528], [4.454, 7.789, 23.954], [9.7, 1.422, 24.245], [6.999, 5.877, 19.846], [4.582, 3.745, 19.755], [9.75, 1.722, 18.511], [4.358, 6.634, 20.07], [7.951, 10.512, 23.763], [8.84, 4.011, 16.101], [6.201, 5.299, 25.72], [6.118, 9.113, 21.836], [2.743, 6.437, 22.137], [6.748, 10.435, 16.764], [0.95, 10.514, 23.758], [7.972, 0.858, 18.042], [9.705, 8.11, 25.769], [4.429, 10.309, 21.634], [4.455, 9.259, 25.343], [0.95, 2.538, 23.951], [1.065, 5.188, 21.647], [1.25, 6.539, 20.058], [0.47, 0.574, 14.395], [9.854, 6.634, 22.181], [6.203, 6.672, 24.246], [4.452, 2.539, 23.953], [9.701, 6.673, 24.244], [6.202, 0.049, 25.721], [2.703, 0.051, 25.711], [3.073, 10.197, 15.284], [2.7, 2.861, 25.766], [2.157, 7.71, 14.551], [4.43, 5.188, 21.522], [2.607, 1.259, 22.074], [9.702, 2.86, 25.77], [8.13, 3.221, 20.743], [7.471, 6.294, 17.8], [5.726, 5.193, 12.14], [2.258, 9.085, 18.288], [6.841, 3.788, 12.887], [6.055, 7.756, 20.353], [6.058, 3.958, 21.887], [1.302, 3.614, 18.685], [8.034, 2.151, 16.25], [9.909, 1.718, 10.231], [3.325, 2.153, 18.118], [4.662, 6.041, 16.05], [5.618, 10.098, 14.379], [1.819, 3.107, 16.969], [7.966, 4.303, 14.202], [8.239, 0.277, 14.336], [8.393, 5.99, 16.245], [3.314, 4.303, 16.837], [6.636, 0.954, 15.235], [2.656, 9.198, 21.658], [9.598, 5.282, 20.406], [8.544, 4.336, 18.065], [8.327, 8.405, 20.888], [6.191, 2.265, 13.573], [5.838, 4.822, 17.222], [2.36, 8.628, 16.199], [9.831, 7.358, 20.234], [2.271, 0.695, 13.915], [9.167, 7.084, 18.564], [6.792, 8.063, 18.734], [2.47, 2.673, 14.602], [0.605, 3.27, 21.052], [1.866, 9.794, 12.623], [6.082, 8.399, 13.661], [6.094, 7.101, 16.659], [0.612, 10.426, 18.154], [9.368, 9.849, 18.094], [4.911, 3.118, 17.635], [1.256, 1.208, 16.945], [3.3, 7.035, 16.902], [4.391, 4.647, 14.614], [1.435, 0.839, 19.772], [7.401, 0.624, 19.968]]}, "run_times": ["melt and quench of 2 cells with the learned potential PET-MAD, 64 runs (186 atoms): 3,165 to 6,610 s each on 4 vCPUs (AMD EPYC, Intel Xeon).", "r²SCAN relaxation, 128 runs (186 atoms): 113 to 1,153 s each on 16 vCPUs (AMD EPYC, Intel Xeon).", "HSE06 single point, 4 runs (186 atoms): 591 to 1,228 s each on 16 vCPUs (AMD EPYC, Intel Xeon)."]}